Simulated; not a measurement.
{"formula": "Hf2MnCo6", "space_group": "Fmmm", "property": "orbital make-up of the electronic states", "method": {"name": "r²SCAN, with Löwdin's projections of the states", "program": "our DFT code", "known_error": "In our tests on 61 crystals, our DFT code and VASP agreed within 0.05 eV on a centre and 1 point on a share nine times in ten, but another choice of orbitals often changes a share by 10 to 60% of itself, and typically moves a centre by 0.1 eV, or by 0.3 for an early metal's d and 0.7 for a metal's p."}, "notes": ["Our DFT code projects the states on free atoms' orbitals, made orthogonal by Löwdin's method, and our own script averages over energy, so counts and shares are approximate.", "A shell's centre is the mean energy of the middle 80% of its filled states, over all its element's atoms, and its marks are the means around their 10% and 90% points. Its count includes its share of the bonds, so a formally empty shell has one too.", "Energies are from the Fermi level, and states are counted down to −12 eV, or −17 for Hf 5d. A shell may have gaps between its marks, so its centre is a mean and needn't be a level. Weight in a distant band can pull a mark far out, and the centre too.", "Densities of states are of both spins, and are converged to about 5%, except beside narrow peaks and in dips. Those at the Fermi level are averaged over about 0.1 eV, so beside a steep edge they take in its tail.", "The rest of the states lies in shells that aren't named, such as most elements' outer s, or in no orbital, as between the atoms. Most metals' empty p shells aren't projected on, so their neighbours' counts and shares take in part of that weight.", "These states are calculated without spin–orbit coupling, which would split Hf 5d.", "The remaining notes are on the crystal's structure and ground state.", "r²SCAN puts the magnetic metals Cr, Fe and Co too low in energy beside many of their compounds, so one that has been made can seem unstable, most of all where that element is among its competing phases.", "r²SCAN can give a metal moments that are too large, or that the real one lacks, and can choose the wrong order."], "structure": {"cell": {"a": 4.567, "b": 8.593, "c": 12.073}, "sites": [["Hf", "8i", 0, 0, 0.3598], ["Mn", "4a", 0, 0, 0], ["Co", "8e", 0.25, 0.25, 0], ["Co", "16m", 0, 0.1701, 0.1731]], "relaxed_in": "r²SCAN", "starting_structure": "a calculated one, made by putting other elements into a structure from the Materials Project or the Crystallography Open Database and relaxing it with the learned potential PET-OMat"}, "values": {"filled_shells": {"Hf 5d": {"electrons_per_atom": 3.2, "centre_eV": -2.68, "lower_mark_eV": -5.0, "upper_mark_eV": -0.7}, "Mn 3d": {"electrons_per_atom": 5.8, "centre_eV": -2.45, "lower_mark_eV": -4.5, "upper_mark_eV": -0.9}, "Co 3d": {"electrons_per_atom": 7.8, "centre_eV": -2.64, "lower_mark_eV": -4.5, "upper_mark_eV": -0.9}}, "states_at_the_fermi_level_per_eV_per_atom": 0.63, "mean_states_per_eV_per_atom_in_ranges_from_the_fermi_level": {"−1.5 to 0 eV": 0.96, "−0.3 to 0 eV": 0.76, "0 to 0.3 eV": 0.71, "0 to 1.5 eV": 0.89}, "shares_at_the_fermi_level_percent": {"Co 3d": 68, "Hf 5d": 14, "Mn 3d": 5, "the rest": 12}, "states_at_the_fermi_level_per_eV_per_atom_of_its_element": {"Hf 5d": 0.41, "Mn 3d": 0.27, "Co 3d": 0.65}}, "ground_state": {"method": "r²SCAN", "program": "our DFT code", "energy_above_hull_meV_per_atom": 54, "magnetic_order": "ferromagnetic"}, "notes_on_the_results": {"notes": ["Within 1.5 eV of the Fermi level the density of states, per eV and atom and averaged over about 0.1 eV, is highest (1.58) at the lower end of that range. Within 1.5 eV of the Fermi level it is lowest (0.63) at +0.05 eV.", "The remaining notes are on the crystal's structure and ground state.", "The crystal's relaxation began in space group C2/m with 9 atoms in the primitive cell, and ended within 0.03 Å of the higher symmetry of space group Fmmm."]}, "run_times": {"this_property": ["Our DFT code, r²SCAN single point with density of states (9 atoms, 9×9×9 k-mesh, 17×17×17 k-mesh for the density of states, spin-polarised): 1.8 min on 16 vCPUs (AMD EPYC)."]}}